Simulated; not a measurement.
{"formula": "CuSbSe2", "space_group": "R3m", "property": "Mössbauer parameters", "of": {"nucleus": "121Sb"}, "method": {"name": "r²SCAN+rVV10", "program": "dft", "known_error": "In our tests its isomer shifts missed 16 measured ones by 0.5 mm/s on average, and its quadrupole couplings missed 83 measured ones of various elements, three of them Sb's, by 10% in the median."}, "notes": ["The parameters are for atoms at rest. Velocities are for the γ ray of 37.13 keV. The coupling is eQVzz, for the ground level's tabulated quadrupole moment Q of −543 mb (Stone, IAEA, INDC(NDS)-0833, 2021).", "The isomer shift is against InSb, from the density at the nucleus by a straight line that is fitted to the measured shifts of 16 sites. In our tests that line put InSb itself at +0.47 mm/s, and not at zero. How well it ranks similar crystals hasn't been tested.", "Spin–orbit coupling is left out, which can move the gradients at and beside Sb. In our tests it moved some heavy elements' by next to nothing, and Bi's in Bi₂Se₃ by over half.", "The remaining notes are on the crystal's structure and ground state.", "r²SCAN+rVV10 puts Cu's and Ag's filled d levels too high, so such a compound's gap is typically 0.6 to 1.1 eV too narrow, and can close."], "caution": "Some of these results are doubtful; see the notes after them.", "structure": {"cell": {"a": 3.944, "c": 20.765}, "sites": [["Cu", "3a", 0, 0, 0], ["Sb", "3a", 0, 0, 0.2402], ["Se", "3a", 0, 0, 0.4955], ["Se", "3a", 0, 0, 0.6907]], "relaxed_in": "r²SCAN+rVV10", "starting_structure": "a calculated one from the Alexandria database"}, "values": {"sites": {"Sb": {"isomer_shift_mm_per_s": -6.37, "quadrupole_coupling_mm_per_s": -0.02}}}, "ground_state": {"method": "r²SCAN+rVV10", "program": "dft", "energy_above_hull_meV_per_atom": 131, "magnetic_order": "none"}, "notes_on_the_results": {"notes": ["At Sb, a coarser mesh of k-points changes the quadrupole coupling by 0.01 mm/s.", "So its gradient, in 10²¹ V/m², isn't given as a value: Vzz = +0.043 along c and η = 0.", "By Löwdin's projections, Sb's valence shell holds 1.92 s and 2.66 p electrons, of which the p orbital along the axis of Vzz holds 0.88 electrons, and the two across it 0.89 each on average. These counts move charge from anions to cations, so they compare only between sites with like neighbours, and to about 0.03 electron. In our tests an imbalance of under 0.2 electron followed the gradient poorly. In a few test crystals an s electron was worth about −19 mm/s of shift, and a p electron +1.", "The remaining notes are on the crystal's structure and ground state.", "The crystal lies 131 meV per atom above another structure of this formula, one from the Materials Project in space group Pnma."]}, "run_times": {"this_property": ["r²SCAN+rVV10 single point with electric field gradients, 2 runs (4 atoms): 16 s (10,976 k-points) and 16 s (4,624 k-points) on 16 vCPUs.", "r²SCAN+rVV10 single point (4 atoms, 2,704 k-points): 59 s on 4 vCPUs (Intel Xeon).", "Together these used 12 vCPU-minutes."]}}